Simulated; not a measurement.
{"formula": "LiSr3OsO6", "space_group": "R-3c", "property": "electric field gradients and quadrupole couplings", "method": {"name": "r²SCAN", "program": "dft", "known_error": "These runs use the DFT code's usual PAW data, as the ground state did."}, "notes": ["The gradients are for atoms at rest. Vzz is the tensor's principal value of largest size. A coupling is the size of eQVzz/h, for the isotope's tabulated quadrupole moment Q (Stone, IAEA, INDC(NDS)-0833, 2021).", "Spin–orbit coupling is left out, which can move the gradients at and beside Os. In our tests it moved some heavy elements' by next to nothing, and Bi's in Bi₂Se₃ by over half.", "We haven't compared a gradient at Os with measurement, so the known error doesn't cover it.", "The gradients are those of the magnetic state, whose order, uneven filling of the orbitals or slight distortion can give a site a gradient or an asymmetry that the structure's symmetry forbids. Where it makes a site's atoms differ, the largest is given. An NQR line leaves out the hyperfine field of that order, which would split it.", "The gradient at Os depends on how its open d shell is filled, which spin–orbit coupling, left out here, can change. In our tests on four salts of Fe with nearly degenerate d orbitals, the splittings were mostly 1.6 to 3 times too large.", "The remaining notes are on the crystal's structure and ground state.", "With spin–orbit coupling a gap in r²SCAN is usually too narrow, so it needn't be nearer the real one than the gap without.", "The magnetic orders were compared without spin–orbit coupling, which is strong on Os, and can change which is lowest.", "r²SCAN can choose the wrong magnetic order, or give one to a crystal that really has none."], "caution": "Some of these results are doubtful; see the notes after them.", "values": {"sites": {"Li": {"Vzz_1e21_V_per_m2": -0.065, "asymmetry": 0.0, "isotope": "7Li", "quadrupole_coupling_size_MHz": 0.063, "highest_NQR_line_MHz": 0.032}, "Sr": {"Vzz_1e21_V_per_m2": -4.34, "asymmetry": 0.94, "isotope": "87Sr", "quadrupole_coupling_size_MHz": 32.0, "highest_NQR_line_MHz": 4.93}, "Os": {"Vzz_1e21_V_per_m2": -3.08, "asymmetry": 0.0, "Vzz_axis": "along c", "isotope": "189Os", "quadrupole_coupling_size_MHz": 64.0, "highest_NQR_line_MHz": 32.0}, "O": {"Vzz_1e21_V_per_m2": 5.41, "asymmetry": 0.07, "isotope": "17O", "quadrupole_coupling_size_MHz": 3.35, "highest_NQR_line_MHz": 1.0}}}, "structure": {"cell": {"a": 9.672, "c": 11.131}, "sites": [["Li", "6a", 0, 0, 0.25], ["Sr", "18e", 0.357, 0, 0.25], ["Os", "6b", 0, 0, 0], ["O", "36f", 0.0218, 0.1742, 0.3948]], "relaxed_in": "r²SCAN", "starting_structure": "a guess, made by putting other elements into another crystal's structure, and relaxing or resizing it with learned potentials"}, "ground_state": {"method": "r²SCAN", "program": "dft", "energy_above_hull_meV_per_atom": 0, "magnetic_order": "antiferromagnetic"}, "notes_on_the_results": {"notes": ["By Löwdin's projections in the DFT code, Os's d orbitals hold 5.77 electrons, and dxy + dx²−y² − (dxz + dyz)/2 − dz² is +0.02, with z along the axis of Vzz. These counts move charge from anions to cations, so they compare only between sites with like neighbours, and to about 0.03 electron. A positive imbalance makes Vzz more positive, but uneven p orbitals, which aren't counted, often outweigh it.", "Where the asymmetry is near 1, Vzz's sign and axis say little.", "The remaining notes are on the crystal's structure and ground state.", "Without a U, the gap in r²SCAN of a compound with moments on an open d shell can be several times too narrow."]}, "run_times": {"this_property": ["r²SCAN single point with electric field gradients (22 atoms, 128 k-points, spin-polarised): 62 s on 4 vCPUs (Intel Xeon).", "r²SCAN single point (22 atoms, 128 k-points, spin-polarised): 48 s on 16 vCPUs (Intel Xeon).", "Together these used 17 vCPU-minutes."]}}